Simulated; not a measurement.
{"formula": "Ti3GeC2", "space_group": "P6_3/mmc", "property": "relaxed structure and ground state", "method": {"name": "PBE", "program": "dft", "in_general": "The crystal is relaxed with density functional theory in a plane-wave PAW code, using PBE, a GGA functional, with spin. DFT starts from a learned potential's guess (PET-MAD or PET-OMat) where that lies near the starting structure, and from the starting structure too where the guess goes far. A few collinear magnetic orders are tried wherever a moment survives, and the relaxation keeps the starting symmetry unless such an order lowers it. All this is at 0 K, for perfectly ordered crystals, without zero-point energy, spin–orbit coupling, a Hubbard U or long-range dispersion forces."}, "structure": {"cell": {"a": 3.096, "c": 17.899}, "sites": [["Ti", "2a", 0, 0, 0], ["Ti", "4f", "1/3", "2/3", 0.1321], ["Ge", "2b", 0, 0, 0.25], ["C", "4f", "1/3", "2/3", 0.5716]], "relaxed_in": "PBE", "starting_structure": "a calculated one from the Materials Project", "before_relaxation": {"space_group": "P6_3/mmc", "cell": {"a": 3.092, "c": 17.814}, "sites": [["Ti", "2a", 0, 0, 0], ["Ti", "4f", "1/3", "2/3", 0.133], ["Ge", "2b", 0, 0, 0.25], ["C", "4f", "1/3", "2/3", 0.572]]}}, "values": {"volume_Å3_per_atom": 12.38, "density_g_per_cm3": 5.37, "formation_energy_eV_per_atom": -0.855, "band_gap_eV": 0.0, "magnetic_order": "none"}, "notes_on_the_results": {"notes": ["Relaxed Ti₃GeC₂: space group P6_3/mmc, 12 atoms in the primitive cell, 12.38 Å³ per atom, 5.37 g/cm³", "Neighbours: Ti1 has 6 C at 2.20 Å and 12 Ti (6 at 2.96 and 6 at 3.10 Å) [TiC₆ octahedron]. Ti2 has 3 C at 2.09 Å, 3 Ge at 2.77 Å and 9 Ti (3 at 2.96 and 6 at 3.10 Å). Ge has 6 Ti at 2.77 Å and 6 Ge at 3.10 Å [anticuboctahedron]. C has 6 Ti (3 at 2.09 and 3 at 2.20 Å) [CTi₆ octahedron, angles 87 to 96°].", "Formation energy: −0.855 eV per atom, from hcp Ti (space group P6_3/mmc), Ge (space group Fd-3m) and graphite (space group P6_3/mmc).", "Magnetism: no moments. No lower state came from starting with parallel spins.", "Band gap (PBE): none, so it is a metal. The density of states at the Fermi level, averaged over about 0.1 eV, is 0.34 per eV per atom."]}, "run_times": {"this_calculation": ["PBE single point, 5 runs (12 atoms): from 5 s (242 k-points, light settings) to 8 s (768 k-points) on 4 vCPUs, summing to 36 s.", "PBE relaxation (12 atoms, 432 k-points, 5 steps): 10 s on 4 vCPUs (AMD EPYC).", "PBE single point with band energies (12 atoms, 507 k-points, bands at 153 k-points): 12 s on 4 vCPUs (Intel Xeon).", "Together these used 3.9 vCPU-minutes."]}}